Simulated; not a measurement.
{"formula": "HgPtTeO6", "space_group": "P-31c", "property": "spin–orbit splittings at the band edges", "method": {"name": "r²SCAN with spin–orbit coupling", "program": "dft", "known_error": "In our tests on 11 semiconductors with no atom heavier than tellurium, r²SCAN's split-off energies were typically 5% under the measured ones (in Carrier and Wei, arXiv:cond-mat/0403409), while its gaps are usually too narrow, and its spin splittings have had only one test against measurement (Sakano et al., arXiv:1205.3005)."}, "notes": ["The bands, and so the gap, were made self-consistent with spin–orbit coupling, with no atom moved.", "The crystal has an inversion, which with time reversal keeps every level twofold, so no band's spins are split.", "Coordinates of k are in the reciprocal axes of the conventional cell.", "The remaining notes are on the crystal's structure and ground state.", "In our tests on compounds of Rh, Ir, Pd, Pt or Au with oxygen or a halogen, the gap in r²SCAN was typically 30 to 50% narrower than HSE06's, which may itself be too wide."], "structure": {"cell": {"a": 5.233, "c": 9.877}, "sites": [["Hg", "2b", 0, 0, 0], ["Pt", "2c", "1/3", "2/3", 0.25], ["Te", "2d", "2/3", "1/3", 0.25], ["O", "12i", 0.0082, 0.3701, 0.6417]], "relaxed_in": "r²SCAN", "starting_structure": "a calculated one from the Alexandria database"}, "values": {"r²SCAN_gap_without_the_coupling_eV": 1.1, "r²SCAN_gap_with_the_coupling_eV": 1.04, "valence_top_at": "near k = (0.67, −0.33, 0.33)", "conduction_bottom_at": "Γ", "valence_spin_splitting_meV": 0, "valence_spin_splitting_coefficient_α_eV_Å": 0, "conduction_spin_splitting_meV": 0, "conduction_spin_splitting_coefficient_α_eV_Å": 0}, "ground_state": {"method": "r²SCAN", "program": "dft", "energy_above_hull_meV_per_atom": 0, "magnetic_order": "none"}, "notes_on_the_results": {"notes": ["Without the coupling, neither edge is a threefold level that lies clear of the other bands, so no split-off energy is given."]}, "run_times": {"this_property": ["r²SCAN+SOC single point with band energies (18 atoms, 48 k-points, with a search for the band edges over many further k-points): 12 s on 16 vCPUs (Intel Xeon)."]}}